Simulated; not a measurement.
{"film": "amorphous In–Ga oxide (In:Ga = 1:2)", "defect": "an oxygen vacancy", "method": "Plane-wave PAW DFT in VASP 6.6.1, with the potentials In_d, Ga_d_GW, Zn, O and H, at 450 eV, in a periodic amorphous cell of about 72 metal atoms, made self-consistent at the one k-point (¼, ¼, ¼). Each run begins with a rough one in PBEsol, which in a charged cell gives a BRMIX warning, as it starts from neutral atoms. Every run is a single point at a structure that r²SCAN relaxed in our DFT code, in a cell that a learned potential had quenched. A defect's structure is a minimum from a search about one site. It needn't be the lowest there, nor its charge the stable one. The cell has one defect for about 100 O, and a uniform background cancels any charge. Its O are matched to the perfect film's by the least movement, which also names any vacant site, and a distance from the defect is from the nearest of that site and its H. r²SCAN and LAK are meta-GGAs, and HSE06 is a screened hybrid. A shift is a core electron's binding energy, as XPS sees it, less its element's mean in the perfect cell. An initial-state shift has no hole, and is that of the depth of r²SCAN's 1s level, for the metals too. A shift with the hole comes from the cost in total energy of taking an electron from one atom's O 1s, In 3d, Ga 2p or Zn 2p shell and out of the cell, while the valence electrons relax, without spin, and the atoms and the other core electrons are held. That cost less the 1s level's depth is set against its mean over eight O, or two atoms of that metal, drawn at random from the perfect cell, and the difference is added to the initial-state shift. A defect's cell is aligned with the perfect one on the levels of the half of the atoms that lie furthest from the defect. The atoms described are any hydroxyl's O, the nearest metal to any H on metal and, where electrons are trapped, the nearby metal or pair of metals whose spheres gain most s electrons in r²SCAN. Beside an H, those must also match the metals that hold the electrons in our DFT code. If that leaves no O or no metal, the most changed one is added, which is that within 4 Å whose 1s level the defect moves most, up or down. In, Ga and Zn count as bonded to O within 2.65, 2.35 and 2.5 Å, and to H within 2.45, 2.2 and 2.25, and H to O within 1.3.", "film's_making": "The film is modelled by 8 cubic, periodic and stoichiometric cells of 180 atoms, with no surface and no hydrogen of their own. A learned potential cooled each from a melt, at 10 K/ps from 1,900 to 700 K, at no pressure. r²SCAN relaxed the cells to zero pressure, though a cube keeps a shear stress of about 1 GPa, and aged them: it put a vacancy (neutral, and +2) or a proton at each O, or a hydride beside each metal atom, relaxed, undid that and relaxed again, and kept any form that was over 0.04 eV lower with no O–O or metal–metal bond. A wider search can still find lower ones. A sputtered or ALD film isn't made so, and its structure may differ.", "known_errors": "An initial-state shift can have the wrong sign beside a defect: in our first 450 or so defects, r²SCAN's hole added 0.4 to 1.0 eV at a hydroxyl, and took 0.3 to 1.0 eV from a metal with trapped electrons, 0.2 ± 0.1 from a hydride's metal and 0.1 ± 0.2 from an O beside a vacancy. Beside a charged defect that was alone, with no free carriers, the shifts would be roughly 0.2 eV higher for each positive charge and lower for each negative one, which can be 100% of them, and that isn't added. The few drawn atoms leave the zero of the shifts with a hole unsure by about 0.04 eV, or 8% of a shift of 0.5 eV. In five defects' cells, a cutoff of 600 eV or four k-points moved r²SCAN's shifts by at most 0.01 eV, or 2% of their mean size. Between gases, such shifts were within about 5% of those of PySCF with all electrons, though each metal had only two or three gases. No larger cell was tried, and no second code has repeated a film.", "lab_check": "Against hydroxyls' measured O 1s shifts in eight crystalline hydroxides and oxyhydroxides, r²SCAN's were 14% (0.16 eV) off on average, mostly too small, which passes our bar of 25%. LAK's and HSE06's were 12% off. In amorphous InGaZnO₄, ZnGa₂O₄ and ZnAl₂O₄, seven separations of O 1s from a metal's line, less the same in that metal's own oxide, were 92% (0.23 eV) off in r²SCAN, which misses that bar, though the sources themselves scatter by 0.1 to 0.3 eV. The shifts of metal–metal bonds in GaSe and InSe had the right sign and were 33% too small, but are too few for a test. No shift at a vacancy or a hydride was checked.", "series": "XPS shifts: oxygen vacancies in amorphous In–Ga oxide (In:Ga = 1:2)", "cell": {"name": "cell 2, site 131", "atoms_with_no_defect": "In24 Ga48 O108", "side_Å": 13.1, "film's_density_g/cm³": 5.82}, "charge": "+2", "metals_about_the_vacant_site_in_the_perfect_film": "In2Ga2", "atoms_within_4_Å_of_the_defect_or_described_below,_by_their_numbers_in_this_cell,_xyz_in_Å": "the vacant site: 0.00 0.00 0.00; In 3: 1.73 -0.46 -1.07; O 169: 1.88 0.12 1.04; Ga 37: 0.85 1.36 1.79; Ga 40: -1.40 0.86 -1.83; In 14: -1.00 -2.24 0.26; O 80: 0.11 -0.03 -2.49; O 146: -2.40 0.82 -0.27; O 176: -1.88 -1.38 -1.39; O 155: 0.98 -2.54 -0.54; O 76: -0.22 2.38 -1.56; O 128: -0.27 -1.94 2.11; O 101: -0.61 0.75 2.78; O 93: 0.64 3.02 1.13; O 78: 2.50 1.45 -1.69; Ga 38: -1.36 -0.91 3.18; Ga 64: -0.41 3.60 -0.20; O 106: -2.97 -1.88 1.00; Ga 71: -3.54 -0.83 -0.45; O 77: 3.45 -1.45 -0.14; Ga 59: -3.21 2.28 0.46", "about_this_form": ["A wider search in r²SCAN has since found a lower form at this site and charge."], "atoms": [{"line": "O 1s of atom 80", "is": "the most changed O within 4 Å", "neighbours_(and_how_many_O_each_metal_has)": "Ga at 1.80 Å (4 O), Ga at 1.87 Å (5 O), In at 2.19 Å (6 O)", "from_the_defect_Å": 2.49, "in_the_perfect_film": "Ga at 1.80 Å (5 O), Ga at 1.89 Å (6 O), In at 2.14 Å (6 O)", "moved_from_there_Å": 0.26, "initial-state_shift_in_r²SCAN_eV": 0.18, "of_which_the_change_from_the_perfect_film_eV": 0.83, "shift_with_the_hole_eV": {"r²SCAN": 0.25, "LAK": 0.25, "HSE06": 0.27}}, {"line": "In 3d of atom 3", "is": "the most changed metal within 4 Å", "neighbours": "O at 2.11, 2.16, 2.19, 2.19, 2.20 and 2.27 Å; nearest metal Ga at 3.12 Å", "from_the_defect_Å": 2.08, "in_the_perfect_film": "O at 2.09, 2.12, 2.14, 2.15, 2.18 and 2.28 Å; nearest metal Ga at 3.09 Å", "moved_from_there_Å": 0.21, "initial-state_shift_in_r²SCAN_eV": -0.07, "of_which_the_change_from_the_perfect_film_eV": 0.52, "shift_with_the_hole_eV": {"r²SCAN": -0.05, "LAK": -0.06, "HSE06": -0.07}}], "other_atoms_within_4_Å": {"columns": "the atom (and its neighbours), its distance from the defect in Å, its initial-state shift in r²SCAN, and the change in that from the perfect film, in eV", "rows": ["O 169 (InGa2) 2.15 0.15 0.44", "Ga 37 (4 O) 2.40 0.21 0.50", "Ga 40 (5 O, was 6 O) 2.46 -0.14 0.26", "In 14 (5 O, was 6 O) 2.46 -0.35 0.35", "O 146 (Ga3) 2.55 0.33 0.35", "O 176 (In2Ga2) 2.72 -0.21 0.24", "O 155 (In2Ga2) 2.78 0.07 0.23", "O 76 (Ga3) 2.85 0.07 0.48", "O 128 (In2Ga) 2.88 -0.27 0.17", "O 101 (InGa2) 2.94 0.40 0.39", "O 93 (Ga3, was Ga2) 3.29 -0.17 0.14", "O 78 (In3Ga) 3.35 -0.27 0.11", "Ga 38 (4 O) 3.58 0.23 0.15", "Ga 64 (4 O) 3.63 -0.36 0.07", "O 106 (In2Ga) 3.66 -0.41 0.17", "Ga 71 (5 O) 3.66 -0.22 0.17", "O 77 (InGa3, was InGa2) 3.75 -0.38 0.01", "Ga 59 (4 O) 3.97 0.01 0.14"]}, "initial-state_shifts_in_r²SCAN_of_the_cell's_107_O": {"mean_change_from_the_perfect_film_of_the_12_within_4_Å_eV": 0.3, "greatest_eV": {"here": 0.87, "at_the_same_sites_in_the_perfect_film": 0.82}, "number_over_+0.8_eV": {"here": 3, "at_the_same_sites_in_the_perfect_film": 1}}, "rough_addition_to_the_shifts_beside_the_defect_if_it_were_alone,_with_no_background_or_free_carriers,_as_a_point_charge_in_the_film's_calculated_static_permittivity_eV": 0.4, "mean_seconds_for_one_hole_on_16_vCPUs,_with_the_last_two_starting_from_r²SCAN's_orbitals": {"the start in PBEsol": 301, "r²SCAN": 494, "LAK": 647, "HSE06": 3322}, "run_times": ["r²SCAN ground state, with core levels and field gradients, in VASP, 2 runs (179 to 180 atoms): 780 to 871 s each on 16 vCPUs (AMD EPYC).", "single points with a core hole in r²SCAN, then LAK, then HSE06, in VASP, 2 runs (179 atoms): 4,262 to 5,268 s each on 16 vCPUs (AMD EPYC).", "LAK ground state, with core levels and field gradients, in VASP (179 atoms): 791 s on 16 vCPUs (AMD EPYC).", "HSE06 ground state, with core levels and field gradients, in VASP (179 atoms): 2,823 s on 16 vCPUs (AMD EPYC)."]}